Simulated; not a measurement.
{"formula": "Cs4AcPa3O12", "space_group": "Im-3m", "property": "orbital make-up of the electronic states", "method": {"name": "r²SCAN, with Löwdin's projections of the states", "program": "our DFT code", "known_error": "In our tests on 61 crystals, our DFT code and VASP agreed within 0.05 eV on a centre and 1 point on a share nine times in ten, but another choice of orbitals often changes a share by 10 to 60% of itself, and typically moves a centre by 0.1 eV, or by 0.3 for an early metal's d and 0.7 for a metal's p."}, "notes": ["Our DFT code projects the states on free atoms' orbitals, made orthogonal by Löwdin's method, and our own script averages over energy, so counts and shares are approximate.", "A shell's centre is the mean energy of the middle 80% of its filled states, over all its element's atoms, and its marks are the means around their 10% and 90% points. Its count includes its share of the bonds, so a formally empty shell has one too.", "What a shell has below the lowest energy that is counted, as in the 2s bands of N, O and F, is left out, so its count can be short.", "Energies are from the Fermi level, and states are counted down to −12 eV, or −17 for Cs 5p. A shell may have gaps between its marks, so its centre is a mean and needn't be a level. Weight in a distant band can pull a mark far out, and the centre too.", "In reality the 5f states of Pa are much changed by spin–orbit coupling and by correlation, which are left out, so their figures are only a rough guide.", "Densities of states are of both spins, and are converged to about 5%, except beside narrow peaks and in dips. Those at the Fermi level are averaged over about 0.1 eV, so beside a steep edge they take in its tail.", "The empty d shell of Cs isn't projected on, though those of Ca, Sr and Ba are. So the other atoms' figures take in part of that weight, and can read up to about a fifth higher than they would beside one of those three.", "The rest of the states lies in shells that aren't named, such as most elements' outer s, or in no orbital, as between the atoms. Most metals' empty p shells aren't projected on, so their neighbours' counts and shares take in part of that weight.", "The d shells of Ac and Pa are wide enough to take in part of the neighbours' states, so their weight in the filled states and at the Fermi level can be too high.", "The f shell of Ac is empty in the free atom, so its count is mixed in from other states, and its weight in the filled states and at the Fermi level depends much on the projection.", "These states are calculated without spin–orbit coupling, which would split Cs 5p.", "The remaining notes are on the crystal's structure and ground state.", "Few compounds of Pa have been made, so a missing competing phase is likelier than usual.", "Without a U, r²SCAN can turn an insulating oxide or halide with moments into a metal.", "r²SCAN can give a metal moments that are too large, or that the real one lacks, and can choose the wrong order."], "caution": "The crystal's structure or ground state is in some doubt; see the notes after the results.", "structure": {"cell": {"a": 9.04}, "sites": [["Cs", "8c", 0.25, 0.25, 0.25], ["Ac", "2a", 0, 0, 0], ["Pa", "6b", 0, 0.5, 0.5], ["O", "12d", 0.25, 0, 0.5], ["O", "12e", 0.273, 0, 0]], "relaxed_in": "r²SCAN", "starting_structure": "a calculated one from the Alexandria database"}, "values": {"filled_shells": {"Cs 5p": {"electrons_per_atom": 5.9, "centre_eV": -6.35, "lower_mark_eV": -6.6, "upper_mark_eV": -4.7}, "Ac 6d": {"electrons_per_atom": 1.2, "centre_eV": -2.8, "lower_mark_eV": -6.6, "upper_mark_eV": -1.0}, "Ac 5f": {"electrons_per_atom": 0.5, "centre_eV": -2.29, "lower_mark_eV": -7.2, "upper_mark_eV": -0.5}, "Pa 6d": {"electrons_per_atom": 1.7, "centre_eV": -2.52, "lower_mark_eV": -5.4, "upper_mark_eV": -1.4}, "Pa 5f": {"electrons_per_atom": 1.6, "centre_eV": -1.33, "lower_mark_eV": -2.4, "upper_mark_eV": -0.4}, "O 2p": {"electrons_per_atom": 4.7, "centre_eV": -1.49, "lower_mark_eV": -2.9, "upper_mark_eV": -0.3}}, "states_at_the_fermi_level_per_eV_per_atom": 0.44, "mean_states_per_eV_per_atom_in_ranges_from_the_fermi_level": {"−1.5 to 0 eV": 1.07, "−0.3 to 0 eV": 0.95, "0 to 0.3 eV": 0.31, "0 to 1.5 eV": 0.067}, "shares_at_the_fermi_level_percent": {"O 2p": 82, "Pa 5f": 6, "Ac 6d": 1, "Ac 5f": 1, "Pa 6d": 1, "the rest": 10}, "states_at_the_fermi_level_per_eV_per_atom_of_its_element": {"Ac 6d": 0.079, "Ac 5f": 0.068, "Pa 6d": 0.021, "Pa 5f": 0.17, "O 2p": 0.61}}, "ground_state": {"method": "r²SCAN", "program": "our DFT code", "energy_above_hull_meV_per_atom": 66, "magnetic_order": "ferromagnetic", "kind_of_order_is_decided_in_this_method": false}, "notes_on_the_results": {"notes": ["Within 1.5 eV of the Fermi level the density of states, per eV and atom and averaged over about 0.1 eV, is highest (1.86) at the lower end of that range. Within 1.5 eV of the Fermi level it is lowest (0.000) at the upper end of that range.", "The remaining notes are on the crystal's structure and ground state.", "The magnetic order is undecided, since the lowest states are too close to rank with confidence.", "The ground state's Fermi level lies about 0.4 eV below a gap of about 3.3 eV, with 2 holes between them for every 20 atoms."]}, "run_times": {"this_property": ["Our DFT code, r²SCAN single point with density of states (20 atoms, 6×6×6 k-mesh, 11×11×11 k-mesh for the density of states, spin-polarised): 96 s on 16 vCPUs (Intel Xeon)."]}}